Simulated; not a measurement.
{"material": "amorphous SiO₂/largely crystalline HfO₂ with an oxide layer of Zr", "family": "dipole layers between amorphous silica and largely crystalline hafnia", "design": {"dopant": "Zr", "codopant": null, "share": 50}, "added_cations_1e14_per_cm2": {"Zr": 7.26}, "method": "Learned potentials made this structure. NEP89 quenched the two films, and PET-MAD relaxed them, and then, with every mass set to 25 u, melted the middle of the stack at 5000 K, held it at 3200 K for 4.5 ps, cooled it to 1400 K in 9 ps and then to 100 K, and relaxed it. r²SCAN at 500 eV (PAW, Γ point, dipole correction) then relaxed it for up to 12 steps, towards 0.12 eV/Å. Atoms tagged 0 stayed where the potentials put them, and those tagged 2 moved as one body. The undoped stacks' and crystalline oxides' values were calculated beforehand in the DFT code, with the same PAW files. A threshold shift is the vacuum step of a blank, which is the same stack with a layer of HfO₂, less this stack's.", "check_against_measurements": "This method missed its check: for six elements, differences between mean shifts were 0.32 V off, where 0.25 was allowed and predicting no change gives 0.44. That supports a large change's direction, and not its size. The other quantities are unchecked. No measured shift was compared for Zr.", "limits": "There is no silicon channel, gate metal or fixed charge, and the layer was put at the interface by hand. The potentials have no explicit long-range electrostatics. PET-MAD's energies favour large dipoles more than r²SCAN's do, so it probably exaggerates differences between layers. The slab's free faces can set its gap. The melt's height is fixed by an assumed volume for each oxide, which the added thickness mostly repeats.", "note": "This is one small glass. Its step scatters from glass to glass by 0.6 to 1.2 V, depending on the layer, so only the mean of many is a prediction. A state's shares are as the DFT code divides it among the atoms, and another division would give other shares.", "zero_of_the_shifts": "The blank only adds HfO₂ to HfO₂, which should shift nothing, yet its vacuum step lies 0.26 ± 0.05 V from that of the stack with no layer, for an unknown cause. So the zero of these shifts is unsure by about that much, and those from the blank were mostly more negative than the measured ones. This layer's mean shift is negative from the blank and positive from the stack with no layer, so the calculation doesn't show which way it moves a threshold.", "threshold_shift_of_all_cells_V": {"mean": -0.075, "standard_error": 0.065, "cells": 125, "mean_from_the_stack_with_no_layer": 0.199}, "r2SCAN": {"vacuum_step_hafnia_less_silica_eV": -2.113, "slab_gap_eV": 4.059, "highest_filled_state_shares": {"O": 0.96, "Si": 0.02, "Hf": 0.01, "Zr": 0.01}, "lowest_empty_state_shares": {"O": 0.4, "Si": 0.0, "Hf": 0.34, "Zr": 0.25}, "threshold_shift_V": 0.252, "largest_force_left_eV_per_angstrom": 0.105, "dopants": {"Zr": {"effective_coordination_number": 4.82, "oxygen_bond_angstrom": 2.05, "share_of_its_oxygens_on_Si": 0.33, "share_of_its_oxygens_on_Hf": 0.7}}, "Si_O_Si_bridges": 42, "oxygens_on_one_Si": 12, "O_O_bonds": 0}, "structure_from_the_learned_potentials": {"cell_angstrom": [10.5, 10.5, 29.0], "elements": "O O O O Si O Si O O O O O Si O O Si Si Si O Si Si O O O Si O Si O O Si O O O Si O O O O O Si Si O O Si O O O O O Si Si O O O O O O Si Si O Si O O O Si Si O O Si O O Si O Hf Hf O O O O O O O O O O O O Hf O O Hf Hf O O O Hf Hf O O Hf O Hf Hf O Hf Hf Hf Hf O O Hf O Hf O O O O O O O O O O Hf O O O O Hf Hf Hf Hf O O O O Hf O Hf O O Hf O O Zr Zr O O O O O O Zr Zr O O Zr O Zr O O Zr O O O Zr O O", "tags": "010011110010000101000110111100010010000011101100100010111111000110101101212112222211122112221222111211121121112222121111211121222112122222212111111111111111111111111111", "positions_angstrom": [[7.958, 3.794, 7.539], [6.268, 8.597, 9.89], [5.118, 6.359, 5.239], [9.864, 5.05, 5.988], [2.897, 9.596, 9.513], [1.317, 2.936, 9.972], [4.372, 3.853, 10.044], [7.639, 9.756, 11.899], [9.252, 0.925, 7.691], [0.346, 1.408, 5.558], [5.948, 3.724, 9.579], [6.62, 9.999, 7.553], [1.799, 3.466, 8.502], [5.679, 4.941, 7.328], [5.818, 0.955, 5.38], [1.372, 7.704, 11.371], [1.825, 1.175, 6.235], [6.352, 8.81, 11.498], [1.164, 7.209, 6.446], [4.845, 2.131, 5.931], [5.746, 4.946, 5.695], [8.044, 1.88, 12.142], [7.445, 0.675, 9.691], [1.703, 10.051, 6.241], [2.33, 1.895, 10.764], [3.555, 2.143, 17.171], [7.873, 6.317, 11.822], [8.666, 9.826, 14.877], [5.318, 7.782, 7.569], [0.31, 5.913, 7.02], [3.46, 8.271, 5.894], [3.84, 2.51, 10.815], [8.858, 8.914, 8.72], [5.643, 9.071, 8.502], [2.653, 8.594, 10.796], [2.117, 8.838, 8.319], [7.311, 4.863, 5.23], [4.976, 3.59, 5.179], [1.847, 2.175, 7.523], [2.095, 8.552, 6.721], [9.422, 7.473, 9.336], [0.077, 0.684, 13.795], [9.641, 0.323, 10.409], [9.296, 1.217, 6.061], [3.954, 6.827, 13.208], [3.351, 3.972, 8.784], [4.357, 10.012, 8.82], [9.771, 6.56, 8.045], [8.382, 6.642, 10.291], [6.4, 3.652, 8.012], [5.002, 7.804, 5.969], [8.697, 2.614, 5.485], [0.275, 7.656, 10.187], [8.28, 0.032, 5.512], [2.232, 1.749, 14.964], [2.536, 10.011, 13.86], [4.262, 5.121, 11.054], [8.814, 0.038, 8.973], [8.188, 0.625, 11.175], [1.944, 6.203, 11.727], [6.719, 10.214, 5.916], [3.318, 1.574, 5.657], [5.481, 2.404, 7.441], [1.906, 1.66, 12.296], [1.693, 0.853, 13.658], [8.514, 4.124, 6.043], [2.276, 0.512, 9.946], [6.064, 8.851, 5.291], [9.47, 0.736, 14.983], [6.649, 7.345, 12.12], [1.253, 4.799, 7.752], [3.362, 5.61, 12.329], [6.317, 2.501, 21.997], [7.002, 9.398, 19.849], [7.782, 2.499, 23.39], [0.889, 6.414, 18.077], [0.38, 7.142, 15.355], [1.064, 6.001, 22.001], [1.064, 9.506, 21.997], [1.067, 2.504, 22.007], [9.04, 9.514, 21.8], [3.828, 7.755, 23.756], [8.499, 9.481, 17.938], [3.255, 7.745, 15.938], [2.89, 0.859, 19.496], [6.634, 4.247, 23.819], [3.791, 9.516, 21.801], [9.608, 0.784, 18.429], [6.23, 0.746, 16.571], [3.826, 4.253, 23.767], [5.204, 7.75, 22.291], [7.786, 5.998, 23.389], [5.593, 9.295, 14.803], [1.389, 7.754, 23.809], [9.042, 2.502, 21.808], [5.198, 0.752, 22.289], [4.644, 4.335, 18.344], [0.3, 0.833, 20.227], [5.583, 0.66, 20.154], [10.448, 0.754, 22.292], [3.356, 9.977, 17.372], [4.206, 8.028, 17.704], [4.782, 0.778, 18.253], [6.639, 7.749, 23.815], [1.951, 5.987, 19.716], [6.958, 9.227, 16.155], [7.787, 9.503, 23.386], [1.662, 2.6, 19.902], [0.481, 7.741, 20.202], [0.854, 2.121, 18.135], [2.536, 6.001, 23.386], [6.314, 9.501, 22.001], [2.535, 2.503, 23.395], [9.074, 4.253, 23.763], [5.583, 4.255, 20.236], [1.382, 0.751, 23.818], [8.342, 2.312, 17.882], [0.682, 9.659, 18.266], [8.181, 4.242, 19.965], [5.866, 2.592, 18.343], [9.073, 0.751, 23.765], [8.643, 6.267, 17.939], [2.937, 4.094, 19.437], [7.252, 5.98, 19.93], [6.631, 0.752, 23.815], [8.115, 0.71, 19.87], [3.824, 0.754, 23.763], [1.386, 4.255, 23.821], [10.451, 7.754, 22.288], [7.234, 2.579, 19.897], [1.956, 0.938, 16.915], [10.45, 4.251, 22.295], [5.23, 4.081, 16.366], [9.041, 6.004, 21.804], [9.078, 7.755, 23.757], [3.794, 5.999, 21.803], [2.535, 9.506, 23.385], [3.791, 2.506, 21.809], [5.198, 4.248, 22.295], [10.355, 0.716, 16.35], [6.315, 5.997, 22.004], [6.898, 2.613, 16.409], [5.789, 7.711, 20.227], [5.773, 9.43, 18.204], [7.416, 3.269, 13.444], [3.762, 3.35, 15.012], [2.449, 4.504, 15.939], [7.682, 4.348, 15.336], [3.49, 6.084, 18.057], [0.628, 4.342, 20.231], [8.408, 1.958, 14.95], [9.044, 6.66, 12.884], [4.07, 8.726, 13.749], [1.877, 9.609, 19.917], [6.249, 5.563, 18.248], [4.99, 9.384, 12.104], [1.915, 6.319, 16.3], [5.898, 7.492, 16.696], [7.309, 5.999, 16.467], [5.748, 2.699, 14.313], [0.68, 8.361, 12.678], [9.784, 7.832, 18.504], [8.09, 7.543, 15.484], [8.296, 7.794, 19.91], [2.958, 8.022, 19.458], [9.729, 8.033, 14.061], [7.409, 4.81, 12.199], [3.311, 4.325, 13.346]]}, "structure_after_r2SCAN": {"cell_angstrom": [10.5, 10.5, 29.0], "elements": "O O O O Si O Si O O O O O Si O O Si Si Si O Si Si O O O Si O Si O O Si O O O Si O O O O O Si Si O O Si O O O O O Si Si O O O O O O Si Si O Si O O O Si Si O O Si O O Si O Hf Hf O O O O O O O O O O O O Hf O O Hf Hf O O O Hf Hf O O Hf O Hf Hf O Hf Hf Hf Hf O O Hf O Hf O O O O O O O O O O Hf O O O O Hf Hf Hf Hf O O O O Hf O Hf O O Hf O O Zr Zr O O O O O O Zr Zr O O Zr O Zr O O Zr O O O Zr O O", "tags": "010011110010000101000110111100010010000011101100100010111111000110101101212112222211122112221222111211121121112222121111211121222112122222212111111111111111111111111111", "positions_angstrom": [[7.958, 3.794, 7.539], [6.288, 8.619, 9.889], [5.118, 6.359, 5.239], [9.864, 5.05, 5.988], [2.911, 9.602, 9.497], [1.335, 2.949, 9.969], [4.394, 3.892, 10.001], [7.682, 9.804, 11.891], [9.252, 0.925, 7.691], [0.346, 1.408, 5.558], [5.971, 3.744, 9.574], [6.62, 9.999, 7.553], [1.799, 3.466, 8.502], [5.679, 4.941, 7.328], [5.818, 0.955, 5.38], [1.43, 7.715, 11.321], [1.825, 1.175, 6.235], [6.383, 8.872, 11.487], [1.164, 7.209, 6.446], [4.845, 2.131, 5.931], [5.746, 4.946, 5.695], [8.121, 1.934, 12.084], [7.465, 0.697, 9.679], [1.703, 10.051, 6.241], [2.39, 1.919, 10.708], [3.725, 2.326, 16.933], [7.939, 6.436, 11.806], [8.744, 10.059, 14.772], [5.318, 7.782, 7.569], [0.31, 5.913, 7.02], [3.46, 8.271, 5.894], [3.898, 2.525, 10.747], [8.858, 8.914, 8.72], [5.643, 9.071, 8.502], [2.723, 8.581, 10.764], [2.117, 8.838, 8.319], [7.311, 4.863, 5.23], [4.976, 3.59, 5.179], [1.847, 2.175, 7.523], [2.095, 8.552, 6.721], [9.453, 7.499, 9.318], [0.149, 0.816, 13.663], [9.672, 0.323, 10.382], [9.296, 1.217, 6.061], [3.947, 6.914, 13.153], [3.353, 3.989, 8.758], [4.357, 10.012, 8.82], [9.771, 6.56, 8.045], [8.397, 6.716, 10.27], [6.4, 3.652, 8.012], [5.002, 7.804, 5.969], [8.697, 2.614, 5.485], [0.306, 7.694, 10.167], [8.28, 0.032, 5.512], [2.28, 1.938, 14.863], [2.575, 10.148, 13.875], [4.295, 5.185, 10.984], [8.821, 0.035, 8.96], [8.234, 0.659, 11.143], [1.959, 6.201, 11.668], [6.719, 10.214, 5.916], [3.318, 1.574, 5.657], [5.481, 2.404, 7.441], [2.003, 1.769, 12.247], [1.766, 0.996, 13.601], [8.514, 4.124, 6.043], [2.287, 0.512, 9.944], [6.064, 8.851, 5.291], [9.574, 0.945, 14.861], [6.696, 7.427, 12.152], [1.253, 4.799, 7.752], [3.401, 5.673, 12.262], [6.569, 2.811, 21.8], [7.245, 9.687, 19.639], [8.033, 2.808, 23.192], [1.083, 6.668, 17.944], [0.421, 7.459, 15.385], [1.315, 6.311, 21.803], [1.316, 9.816, 21.799], [1.318, 2.814, 21.809], [9.291, 9.824, 21.602], [4.08, 8.065, 23.558], [8.688, 9.778, 17.798], [3.384, 7.983, 15.793], [3.077, 1.175, 19.305], [6.886, 4.556, 23.622], [4.043, 9.825, 21.603], [9.784, 1.079, 18.272], [6.42, 1.003, 16.432], [4.078, 4.563, 23.569], [5.456, 8.059, 22.093], [8.038, 6.308, 23.191], [5.603, 9.557, 14.718], [1.641, 8.064, 23.612], [9.294, 2.812, 21.61], [5.45, 1.061, 22.092], [4.847, 4.642, 18.18], [0.517, 1.119, 20.04], [5.791, 0.956, 19.956], [10.7, 1.064, 22.094], [3.533, 10.194, 17.281], [4.381, 8.284, 17.552], [4.974, 1.037, 18.069], [6.891, 8.059, 23.618], [2.167, 6.261, 19.563], [7.036, 9.482, 15.978], [8.038, 9.813, 23.188], [1.855, 2.89, 19.699], [0.681, 8.076, 19.999], [1.031, 2.404, 17.945], [2.788, 6.311, 23.188], [6.565, 9.81, 21.803], [2.786, 2.812, 23.197], [9.326, 4.563, 23.566], [5.795, 4.552, 20.05], [1.634, 1.061, 23.621], [8.509, 2.607, 17.747], [0.917, 9.983, 18.056], [8.38, 4.54, 19.809], [6.017, 2.873, 18.172], [9.325, 1.06, 23.567], [8.818, 6.573, 17.732], [3.145, 4.367, 19.269], [7.483, 6.285, 19.727], [6.883, 1.061, 23.618], [8.32, 1.008, 19.73], [4.076, 1.064, 23.565], [1.637, 4.565, 23.623], [10.703, 8.064, 22.09], [7.424, 2.878, 19.701], [2.087, 1.122, 16.789], [10.702, 4.561, 22.098], [5.379, 4.352, 16.212], [9.293, 6.314, 21.606], [9.33, 8.065, 23.559], [4.045, 6.309, 21.606], [2.787, 9.816, 23.187], [4.043, 2.816, 21.611], [5.45, 4.558, 22.097], [10.469, 0.957, 16.212], [6.567, 6.307, 21.806], [7.05, 2.881, 16.269], [6.019, 8.001, 20.027], [5.966, 9.688, 18.024], [7.514, 3.384, 13.315], [3.882, 3.49, 14.942], [2.599, 4.741, 15.819], [7.81, 4.563, 15.162], [3.664, 6.356, 17.886], [0.836, 4.645, 20.046], [8.55, 2.191, 14.841], [9.141, 6.795, 12.829], [4.086, 8.837, 13.709], [2.1, 9.889, 19.72], [6.461, 5.827, 18.064], [5.02, 9.47, 12.067], [2.046, 6.553, 16.148], [6.035, 7.726, 16.54], [7.45, 6.233, 16.267], [5.856, 2.856, 14.231], [0.824, 8.419, 12.644], [9.986, 8.102, 18.277], [8.144, 7.784, 15.266], [8.532, 8.088, 19.724], [3.169, 8.277, 19.334], [9.804, 8.235, 13.964], [7.485, 4.919, 12.104], [3.374, 4.38, 13.253]]}, "run_times": ["melt and quench of 2 cells with the learned potential PET-MAD, 64 runs (168 atoms): 2,068 to 5,684 s each on 4 vCPUs (AMD EPYC, Intel Xeon).", "r²SCAN relaxation, 127 runs (168 atoms): 86 to 1,013 s each on 16 vCPUs (AMD EPYC, Intel Xeon).", "HSE06 single point, 4 runs (168 atoms): 453 to 601 s each on 16 vCPUs (AMD EPYC)."]}